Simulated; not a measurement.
{"formula": "Na4Ni(P2O7)F2", "space_group": "Imma", "property": "Bader charges", "method": {"name": "r²SCAN+U (U = 2.4 eV on Ni), with Bader's analysis of the density", "program": "our DFT code", "known_error": "In our tests on over 100 crystals, our DFT code's and VASP's mean charges of an element differed by 0.01 e in the median, and by about 0.3 e at most, in perchlorates, where our DFT code's match a calculation with all the electrons."}, "notes": ["Sites are numbered by element in the order of the structure's list, and are given only where an element's atoms differ by 0.05 e or more.", "A Bader charge is not an oxidation state: in a salt it's usually smaller, and in an alloy it also counts how the atoms share the space.", "Our own script averages the atoms' charges, and gives any maximum of the density on a bond between two like atoms of a non-metal or metalloid to those atoms.", "The remaining notes are on the crystal's structure and ground state.", "In our tests on oxides of divalent Mn or Ni, the gap in r²SCAN with a U was mostly too narrow, by up to 1.8 eV.", "r²SCAN+U can choose the wrong magnetic order, or give one to a crystal that really has none."], "structure": {"cell": {"a": 7.035, "b": 14.954, "c": 7.759}, "sites": [["Na", "8g", 0.25, 0.0167, 0.25], ["Na", "8h", 0, 0.1389, 0.9513], ["Ni", "4c", 0.25, 0.25, 0.25], ["P", "8h", 0, 0.1524, 0.5311], ["O", "4e", 0, 0.25, 0.6291], ["O", "8h", 0, 0.0847, 0.6745], ["O", "16j", 0.1803, 0.1495, 0.422], ["F", "4a", 0, 0, 0], ["F", "4e", 0, 0.25, 0.1329]], "relaxed_in": "r²SCAN+U (U = 2.4 eV on Ni)", "starting_structure": "a calculated one from the Materials Project"}, "values": {"mean_charges_e": {"Na": 0.9, "Ni": 1.43, "P": 3.85, "O": -1.58, "F": -0.85}, "charges_of_unlike_sites_e": {"O1": -1.62, "O2": -1.6, "O3": -1.56, "F1": -0.9, "F2": -0.8}, "mean_basin_volumes_Å3": {"Na": 9.0, "Ni": 8.6, "P": 2.9, "O": 17.3, "F": 15.9}}, "ground_state": {"method": "r²SCAN+U", "program": "our DFT code", "energy_above_hull_meV_per_atom": 0, "magnetic_order": "antiferromagnetic"}, "run_times": {"this_property": ["Our DFT code, r²SCAN+U single point with Bader charges (32 atoms, 96 k-points, spin-polarised): 68 s on 16 vCPUs (AMD EPYC)."]}}